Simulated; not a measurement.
{"formula": "MgZnO2", "space_group": "Pmc2_1", "property": "refractive index and optical absorption", "method": {"name": "r²SCAN by independent particles, moved to HSE06's gap, without excitons, local fields, phonons or spin–orbit coupling", "program": "dft", "known_error": "In our tests on 54 crystals with direct gaps over 1.2 eV, it missed the refractive index measured below the gap by 3% on average, while Abbe numbers were about a quarter too high, and absorption near the edge was often only half the measured."}, "notes": ["The onsets share the error of HSE06's gap. In our tests on 31 oxides and halides of Zn, Cd, Ga, In, Ge, Sn or Sb, HSE06's gap was nearly always narrower than the measured one, by 0.55 eV on average.", "The remaining notes are on the crystal's structure and ground state.", "The gap in r²SCAN is typically 20 to 30% too narrow, by our tests."], "values": {"refractive_index_at_long_wavelengths": 1.77, "electronic_permittivity": 3.12, "refractive_index_at_589_nm": 1.8, "refractive_index_at_589_nm_by_polarisation": {"along a": 1.8, "along b": 1.79, "along c": 1.81}, "birefringence_at_long_wavelengths": 0.012, "birefringence_at_589_nm": 0.014, "abbe_number": 29, "onset_of_direct_absorption_at_1_per_μm_eV": 3.89, "onset_above_band_gap_eV": 0.03, "onset_of_direct_absorption_at_10_per_μm_eV": 4.52, "direct_absorption_at_589_nm_per_μm": 0, "efficiency_of_an_ideal_solar_cell_0.5_μm_thick_by_direct_absorption_percent": 0.1}, "structure": {"cell": {"a": 3.265, "b": 5.614, "c": 5.153}, "sites": [["Mg", "2a", 0, 0.1706, 0], ["Zn", "2b", 0.5, 0.3329, 0.5002], ["O", "2a", 0, 0.1638, 0.6163], ["O", "2b", 0.5, 0.3324, 0.1146]], "relaxed_in": "r²SCAN", "starting_structure": "an ordered model of a disordered alloy, made by putting other elements into a structure from the Materials Project or the Crystallography Open Database and relaxing it with the learned potential PET-OMat"}, "ground_state": {"method": "r²SCAN", "program": "dft", "energy_above_hull_meV_per_atom": 51, "magnetic_order": "none"}, "notes_on_the_results": {"notes": ["Every transition is moved up by 1.20 eV, which makes the least direct gap 3.86 eV, as in HSE06. That is also its band gap.", "The transition across r²SCAN's least direct gap, at Γ, is allowed: its Kane energy 2|p|²/m is 2.01 eV, as a mean over polarisations (6.0 along a, 0.00 along b and 0.00 along c). Another strong transition lies only 0.05 eV higher, and isn't counted.", "The polarisations' onsets lie close together: their spread, from where one reaches 1 per μm to where all do, is 0.07 eV."]}, "run_times": {"this_property": ["HSE06 single point with band energies (8 atoms, 108 k-points, bands at 4 k-points): 9 s on 16 vCPUs (AMD EPYC).", "r²SCAN single point with independent-particle optics, 2 runs (8 atoms, 168 k-points): 9 s (1 k-point for the optics, 13 empty bands) and 92 s (23 empty bands) on 4 vCPUs (AMD EPYC).", "Together these used 9.1 vCPU-minutes."]}}